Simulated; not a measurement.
{"formula": "VMoO5", "space_group": "Cm", "property": "quasiparticle band gap", "method": {"name": "G₀W₀ from r²SCAN, without phonons or spin–orbit coupling, but for the values that name the coupling", "program": "VASP 6.6.1", "known_error": "In our tests on 16 magnetic insulators of 3d metals, G₀W₀ from r²SCAN missed the measured gap, mostly an optical one, by 0.35 eV on average and by 1.1 at worst, and was usually too narrow."}, "notes": ["The d orbitals of V are filled as in the ground state, but neither r²SCAN nor G₀W₀ has a U.", "Whether the gap is direct is judged in the zone of the magnetic cell, which is twice as large as the crystal's primitive cell and folds its bands.", "VASP gives the quasiparticle levels, in the ground state's magnetic order, and our own scripts extrapolate them in k-points and basis and interpolate them between k-points.", "The remaining notes are on the crystal's structure and ground state.", "r²SCAN+U can choose the wrong magnetic order, or give one to a crystal that really has none.", "A U can give moments to a compound with one d electron that really has none, as it does the metal SrVO₃, and VO₂, whose ions really pair."], "caution": "Some of these results are doubtful; see the notes after them.", "structure": {"cell": {"a": 9.396, "b": 3.748, "c": 6.48, "beta": 131.94}, "sites": [["V", "2a", 0, 0, 0], ["Mo", "2a", 0.1272, 0, 0.675], ["O", "2a", 0.0494, 0, 0.3445], ["O", "2a", 0.2147, 0, 0.1134], ["O", "2a", 0.4149, 0, 0.9339], ["O", "2a", 0.6853, 0, 0.7521], ["O", "2a", 0.916, 0, 0.619]], "relaxed_in": "r²SCAN+U (U = 1 eV on V and 2.7 eV on Mo)", "starting_structure": "a calculated one from the Materials Project"}, "values": {"band_gap_eV": 1.29, "gap_type": "indirect, but nearly direct", "least_direct_gap_eV": 1.35, "numerical_error_eV": 0.08, "band_gap_with_spin_orbit_eV": 1.25, "band_gap_in_r²SCAN_eV": 0.88, "quasiparticle_weight_at_valence_top": 0.65, "quasiparticle_weight_at_conduction_bottom": 0.7}, "measured": ["Measured on VMoO5 (P4/n): band gap 1.6 eV (photoacoustic spectroscopy).", "Measured on VOMoO4 (P4/n): optical gap 0.9 eV (direct allowed extrapolation, lower of two edges, photoacoustic spectroscopy)."], "ground_state": {"method": "r²SCAN+U", "program": "our DFT code", "energy_above_hull_meV_per_atom": 64, "band_gap_eV": 1.29, "magnetic_order": "antiferromagnetic"}, "notes_on_the_results": {"notes": ["Other k-points, in another valley or along a flat band, lie so near an edge in energy that whether the gap is direct is too close to tell.", "By their charge within the atoms' spheres, the states at the top are 63% V d and 17% O p, and those at the bottom 49% Mo d, 20% V d and 10% O p. In these runs r²SCAN's own gap is 0.88 eV. The electrons' permittivity ε∞, in the RPA on r²SCAN's orbitals, is 7.4 on the finest mesh, and 7.9 on the one before. The quasiparticles' weights Z are 0.65 at the top and 0.70 at the bottom.", "Convergence: meshes of 8 and 12 k-points, with the screening and the empty bands cut off at 100 eV, put the two edge states 1.38 eV apart. Extrapolating the mesh changes that by −0.01 eV, and extrapolating the basis by −0.08 eV. These steps are numerical, and only their sum is G₀W₀'s gap. The basis's effect was found on a coarse mesh, with cutoffs of up to 340 eV, and carried to these states by a fit on their orbitals. The gap's numerical error is about ±0.08 eV, mostly from the basis.", "With spin–orbit coupling and the spins along c, the gap is 1.25 eV. The shifts are those of like states in self-consistent r²SCAN+U, at the edges' k-points and others near them in energy. That run has a U of 4 eV, starts from the collinear filling of the d orbitals, and tries no other.", "The remaining notes are on the crystal's structure and ground state.", "The crystal lies 64 meV per atom above another structure of this formula, one from our own calculations in space group P4/n.", "Another structure of this formula, one from the Materials Project in space group P4/n, lies 45 meV per atom below the crystal."]}, "run_times": {"this_property": ["Our DFT code, r²SCAN+U single point with band energies (14 atoms, 270 k-points, bands at 4 k-points, spin-polarised): 27 s on 16 vCPUs (Intel Xeon)."]}}